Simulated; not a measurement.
{"material": "amorphous Sc₀.₈Ba₀.₂O₁.₄ on GaN", "family": "amorphous insulators on GaN and silicon carbide", "design": {"channel": "GaN", "host": "Sc", "guest": "Ba", "share": 0.2, "nitrogen": 0}, "what": "one cell of amorphous Sc₀.₈Ba₀.₂O₁.₄", "formula": "Ba9Sc36O63", "method": "Quenched from the melt with the learned potential PET-MAD, which also gave the vibrations, and relaxed with its cell in r²SCAN (our DFT code). The gap with vibrations is from one snapshot, so its difference from the gap at rest is noisy. A gap is at Γ. It passes over one filled level for every 20 anions, and up to as many empty ones that are spread over fewer than ten atoms. Our DFT code is version 0.2.0, and VASP is version 6.6.1, in our patched build r10. PET-MAD gives forces in two ways, as the gradient of its energy and by a quicker direct prediction, which needn't agree with it. This cell was quenched with the gradient, and the glasses in the method's own check against measurements with the direct forces. The optical permittivity is from r²SCAN in VASP.", "check_against_measurements": {"summary": "Barriers for holes were compared with 18 photoemission values from three groups, mostly of simple oxides on GaN. A change of insulator within one group's values was 0.63 eV off, against 1.03 eV for predicting no change, but among the metal oxides alone it was hardly better than predicting no change. Barriers for electrons failed the same check (1.6 eV off, no better than no change), and oxynitrides, the interface's own dipole and the other properties are unchecked.", "properties": {"barrier for holes": {"bar": "missed, with an error in a change of 0.63 eV, where 0.5 was allowed and predicting no change gives 1.03", "least_change_taken_as_resolved": "0.65 eV"}}, "failed": {"barrier for electrons": "an error in a change of 1.63 eV, against a bar of 0.50 and 1.60 for predicting no change"}}, "known_limit": "Against 12 measured cases on GaN and SiC, ten of this method's conduction edges were within about 0.8 eV, as often high as low. MgO's was about 3 eV too low, and that of an oxide of Al and Ti 1.5 eV too high. So a change in the barrier for electrons between insulators was no better than predicting none.", "caveats": ["By our own rule, a cell is partly crystallised if its cations' strongest Bragg peak is over half a perfect crystal's. Glassy ones have 0.15 to 0.4 of it, and some lie between.", "The hybrid's gaps of these glasses can miss those of real films by about 2 eV either way. Silica's is 9.9 eV against a measured 8.9 (Afanas'ev and Stesmans, 2000), and MgO's barriers on GaN are 2.3 eV for holes and 0.1 for electrons, against a measured 1.2 and 2.8 (Supardan and colleagues, 2019)."], "quench_ps": 13.8, "partly_crystallised": false, "density_g_cm3": 3.895, "optical_permittivity_zz": 3.776, "gap_ev": {"r2scan": 3.776, "hse06": 4.758, "dielectric_dependent_pbe0": 5.633, "dielectric_dependent_pbe0_with_vibrations": 5.447}, "cations": {"Ba": {"anions_around": 6.333, "median_bond_angstrom": 2.746}, "Sc": {"anions_around": 5.278, "median_bond_angstrom": 2.083}}, "largest_force_left_ev_angstrom": 0.023, "structure_from_learned_potential": {"lattice_angstrom": [[11.825, 0.0, 0.0], [0.0, 11.825, 0.0], [0.0, 0.0, 11.825]], "sites_fractional": [["Sc", 0.519, 0.5522, 0.0995], ["Ba", 0.9148, 0.1148, 0.5827], ["Sc", 0.3318, 0.3988, 0.9633], ["O", 0.907, 0.5676, 0.6153], ["Sc", 0.3007, 0.7034, 0.8839], ["O", 0.7084, 0.2168, 0.2063], ["Ba", 0.6059, 0.9261, 0.1939], ["Sc", 0.2435, 0.2164, 0.557], ["O", 0.2188, 0.5263, 0.8715], ["O", 0.7042, 0.3541, 0.3801], ["O", 0.5434, 0.3946, 0.1622], ["Sc", 0.7348, 0.8646, 0.7402], ["O", 0.4172, 0.6858, 0.7611], ["O", 0.8034, 0.8132, 0.581], ["O", 0.6877, 0.7732, 0.3437], ["O", 0.7175, 0.004, 0.3725], ["Sc", 0.8401, 0.4035, 0.6974], ["O", 0.7064, 0.8259, 0.909], ["Ba", 0.5478, 0.4031, 0.5311], ["Sc", 0.371, 0.9055, 0.4445], ["Ba", 0.2889, 0.7736, 0.1885], ["Sc", 0.8805, 0.3511, 0.3892], ["O", 0.9944, 0.9691, 0.3478], ["O", 0.191, 0.5796, 0.2203], ["Sc", 0.1214, 0.0325, 0.2424], ["O", 0.9818, 0.2812, 0.016], ["O", 0.2622, 0.9904, 0.3348], ["Sc", 0.5109, 0.0904, 0.6056], ["Sc", 0.0303, 0.5399, 0.273], ["O", 0.5127, 0.8022, 0.5154], ["O", 0.8113, 0.0204, 0.1156], ["O", 0.5865, 0.5886, 0.9396], ["O", 0.1803, 0.0284, 0.8582], ["O", 0.4754, 0.127, 0.1777], ["O", 0.3795, 0.9498, 0.6475], ["Sc", 0.553, 0.575, 0.7801], ["O", 0.8056, 0.7772, 0.1082], ["Sc", 0.4418, 0.2671, 0.7892], ["O", 0.6206, 0.9455, 0.6497], ["Sc", 0.6802, 0.1812, 0.3849], ["Sc", 0.145, 0.8829, 0.9506], ["O", 0.7856, 0.3759, 0.0727], ["O", 0.8237, 0.2398, 0.74], ["O", 0.9744, 0.8449, 0.9543], ["O", 0.2158, 0.3737, 0.0769], ["Sc", 0.0511, 0.477, 0.5642], ["Sc", 0.177, 0.5467, 0.0571], ["O", 0.3259, 0.8396, 0.9742], ["O", 0.0327, 0.366, 0.298], ["O", 0.631, 0.1893, 0.5422], ["O", 0.234, 0.7993, 0.4888], ["Sc", 0.7424, 0.6302, 0.5957], ["Sc", 0.7241, 0.6761, 0.9916], ["O", 0.6864, 0.588, 0.1491], ["O", 0.165, 0.3521, 0.6214], ["O", 0.9283, 0.3507, 0.5505], ["O", 0.392, 0.5715, 0.4607], ["O", 0.9821, 0.145, 0.1943], ["O", 0.3102, 0.2557, 0.4091], ["O", 0.9643, 0.7023, 0.2492], ["Sc", 0.9702, 0.7097, 0.0704], ["Sc", 0.3595, 0.1279, 0.3121], ["O", 0.4606, 0.0554, 0.4383], ["O", 0.9516, 0.4316, 0.8176], ["Sc", 0.2646, 0.4523, 0.7283], ["Sc", 0.2206, 0.9598, 0.7098], ["Sc", 0.9112, 0.4412, 0.985], ["O", 0.1, 0.5712, 0.4344], ["O", 0.6891, 0.4895, 0.6934], ["O", 0.1377, 0.7051, 0.0043], ["O", 0.6966, 0.1762, 0.9782], ["O", 0.1741, 0.574, 0.6456], ["O", 0.5535, 0.1436, 0.7725], ["Ba", 0.0706, 0.2293, 0.8214], ["Sc", 0.4891, 0.8179, 0.676], ["Sc", 0.6741, 0.8776, 0.4796], ["Sc", 0.2483, 0.6378, 0.507], ["O", 0.0114, 0.5254, 0.095], ["O", 0.8493, 0.508, 0.3007], ["O", 0.8722, 0.6162, 0.9528], ["Sc", 0.5198, 0.6795, 0.3851], ["O", 0.4647, 0.6171, 0.2385], ["O", 0.3606, 0.5605, 0.0288], ["O", 0.2751, 0.304, 0.8303], ["O", 0.6434, 0.5916, 0.4733], ["O", 0.3901, 0.2145, 0.6349], ["Sc", 0.7898, 0.6726, 0.2551], ["Ba", 0.3229, 0.0842, 0.0152], ["Ba", 0.0087, 0.79, 0.4503], ["Sc", 0.7103, 0.42, 0.2169], ["O", 0.4544, 0.2781, 0.9663], ["O", 0.1429, 0.0852, 0.6172], ["O", 0.217, 0.1697, 0.1964], ["O", 0.6389, 0.7151, 0.7118], ["O", 0.1859, 0.8075, 0.7876], ["O", 0.155, 0.9447, 0.1084], ["Sc", 0.5721, 0.238, 0.0917], ["Ba", 0.3328, 0.4359, 0.2854], ["O", 0.853, 0.1821, 0.3944], ["O", 0.8138, 0.0002, 0.8147], ["Ba", 0.0219, 0.6548, 0.7924], ["Sc", 0.0857, 0.2781, 0.1602], ["Sc", 0.8296, 0.9205, 0.9817], ["Sc", 0.8314, 0.2024, 0.0836], ["Sc", 0.7142, 0.1416, 0.8179], ["Sc", 0.8689, 0.049, 0.2806], ["O", 0.4488, 0.8335, 0.3141], ["O", 0.4426, 0.4378, 0.7488]]}, "structure_after_r2scan": {"lattice_angstrom": [[11.631, 0.051, 0.173], [0.051, 11.874, 0.261], [0.173, 0.261, 11.933]], "sites_fractional": [["Sc", 0.5186, 0.5537, 0.1], ["Ba", 0.9028, 0.1146, 0.589], ["Sc", 0.3374, 0.4022, 0.9622], ["O", 0.9079, 0.5729, 0.6159], ["Sc", 0.3032, 0.7039, 0.8907], ["O", 0.7122, 0.2153, 0.2061], ["Ba", 0.6076, 0.9331, 0.1946], ["Sc", 0.2401, 0.2189, 0.5598], ["O", 0.2162, 0.527, 0.8748], ["O", 0.6956, 0.3497, 0.3757], ["O", 0.5401, 0.3941, 0.1607], ["Sc", 0.7333, 0.864, 0.7371], ["O", 0.416, 0.6828, 0.7629], ["O", 0.8033, 0.8146, 0.5777], ["O", 0.687, 0.7757, 0.3414], ["O", 0.7145, 0.0042, 0.3703], ["Sc", 0.8382, 0.4054, 0.7002], ["O", 0.7072, 0.8249, 0.9052], ["Ba", 0.5526, 0.4055, 0.535], ["Sc", 0.3698, 0.9055, 0.4447], ["Ba", 0.2917, 0.7746, 0.1894], ["Sc", 0.8781, 0.3476, 0.3898], ["O", 0.9938, 0.9654, 0.3446], ["O", 0.1919, 0.5805, 0.2189], ["Sc", 0.1227, 0.0327, 0.2405], ["O", 0.99, 0.2854, 0.0164], ["O", 0.2628, 0.9924, 0.3356], ["Sc", 0.5077, 0.088, 0.6069], ["Sc", 0.0294, 0.5373, 0.2737], ["O", 0.5104, 0.7969, 0.5149], ["O", 0.8198, 0.0192, 0.1145], ["O", 0.5923, 0.5839, 0.9397], ["O", 0.1872, 0.0326, 0.8599], ["O", 0.4774, 0.1272, 0.1757], ["O", 0.3764, 0.9487, 0.6408], ["Sc", 0.5528, 0.573, 0.7839], ["O", 0.8009, 0.7759, 0.1041], ["Sc", 0.4373, 0.2647, 0.7898], ["O", 0.6154, 0.9412, 0.6451], ["Sc", 0.6739, 0.1778, 0.3865], ["Sc", 0.1489, 0.8859, 0.9537], ["O", 0.7836, 0.3737, 0.0645], ["O", 0.8199, 0.243, 0.7459], ["O", 0.9759, 0.8506, 0.9565], ["O", 0.2254, 0.3788, 0.0849], ["Sc", 0.0491, 0.4767, 0.5673], ["Sc", 0.1795, 0.5474, 0.0594], ["O", 0.3316, 0.8399, 0.9726], ["O", 0.0346, 0.364, 0.2998], ["O", 0.6366, 0.1835, 0.5473], ["O", 0.2334, 0.7943, 0.4811], ["Sc", 0.7429, 0.6333, 0.5958], ["Sc", 0.7249, 0.6756, 0.9901], ["O", 0.6865, 0.5848, 0.1482], ["O", 0.1641, 0.3528, 0.6287], ["O", 0.9219, 0.3556, 0.5502], ["O", 0.3962, 0.5669, 0.4602], ["O", 0.9824, 0.1495, 0.1953], ["O", 0.3059, 0.2528, 0.4089], ["O", 0.9598, 0.6988, 0.2471], ["Sc", 0.9697, 0.7096, 0.0695], ["Sc", 0.3583, 0.1296, 0.3104], ["O", 0.4661, 0.0571, 0.4364], ["O", 0.9527, 0.4339, 0.8144], ["Sc", 0.2602, 0.453, 0.734], ["Sc", 0.2194, 0.9651, 0.7134], ["Sc", 0.9165, 0.4429, 0.9828], ["O", 0.1012, 0.5671, 0.4329], ["O", 0.6861, 0.4907, 0.6931], ["O", 0.1408, 0.7081, 0.0058], ["O", 0.6992, 0.1689, 0.9807], ["O", 0.1725, 0.5738, 0.6441], ["O", 0.5453, 0.1342, 0.7765], ["Ba", 0.0667, 0.2256, 0.8211], ["Sc", 0.4863, 0.8152, 0.6741], ["Sc", 0.6709, 0.8763, 0.4766], ["Sc", 0.2484, 0.6339, 0.5021], ["O", 0.0117, 0.5233, 0.0974], ["O", 0.8463, 0.5019, 0.2966], ["O", 0.8781, 0.6191, 0.9524], ["Sc", 0.5208, 0.6808, 0.3832], ["O", 0.4657, 0.6225, 0.2368], ["O", 0.3629, 0.5671, 0.0216], ["O", 0.272, 0.3035, 0.8404], ["O", 0.6515, 0.5936, 0.471], ["O", 0.3875, 0.2162, 0.6369], ["Sc", 0.7848, 0.6685, 0.255], ["Ba", 0.3293, 0.0836, 0.0147], ["Ba", 0.004, 0.7844, 0.4473], ["Sc", 0.7107, 0.4154, 0.2125], ["O", 0.4608, 0.2803, 0.9628], ["O", 0.1368, 0.0893, 0.6216], ["O", 0.22, 0.1702, 0.1954], ["O", 0.6392, 0.7147, 0.7135], ["O", 0.1865, 0.8133, 0.7915], ["O", 0.1602, 0.9483, 0.1079], ["Sc", 0.5756, 0.2406, 0.089], ["Ba", 0.3337, 0.4356, 0.2897], ["O", 0.8503, 0.1797, 0.3968], ["O", 0.8108, 0.0004, 0.8063], ["Ba", 0.025, 0.661, 0.7879], ["Sc", 0.0901, 0.2822, 0.1612], ["Sc", 0.8264, 0.9205, 0.9809], ["Sc", 0.8373, 0.2006, 0.0819], ["Sc", 0.7085, 0.1392, 0.8211], ["Sc", 0.8677, 0.0507, 0.2815], ["O", 0.4488, 0.8348, 0.3152], ["O", 0.4393, 0.4374, 0.754]]}, "run_times": ["r²SCAN and HSE06 on the channel's crystal in our DFT code (4 atoms): 11 s on 16 vCPUs (Intel Xeon).", "melt and quench of the insulator on the channel with PET-MAD, 10 runs (285 atoms): 756 to 1,455 s each on 16 vCPUs (AMD EPYC, Intel Xeon).", "r²SCAN relaxation of the stack in our DFT code, 10 runs (375 atoms): 367 to 1,126 s each on 16 vCPUs (AMD EPYC, Intel Xeon).", "melt, quench and vibrations of the glass with PET-MAD, on its energy's gradient, 6 runs (108 atoms): 1,756 to 2,033 s each on 4 vCPUs (Intel Xeon).", "r²SCAN relaxation of the glass in our DFT code, 6 runs (108 atoms): 149 to 285 s each on 16 vCPUs (AMD EPYC, Intel Xeon).", "levels of the glass in our DFT code, once with HSE06 and twice with dielectric-dependent PBE0, 6 runs (108 atoms): 293 to 520 s each on 16 vCPUs (AMD EPYC, Intel Xeon)."]}